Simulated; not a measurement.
{"material": "amorphous SiO₂/largely crystalline HfO₂ with an oxide layer of 50% Li and 50% Ti", "family": "dipole layers between amorphous silica and largely crystalline hafnia", "design": {"dopant": "Li", "codopant": "Ti", "share": 50}, "added_cations_1e14_per_cm2": {"Li": 3.63, "Ti": 3.63}, "method": "Learned potentials made this structure. NEP89 quenched the two films, and PET-MAD relaxed them, and then, with every mass set to 25 u, melted the middle of the stack at 5000 K, held it at 3200 K for 4.5 ps, cooled it to 1400 K in 9 ps and then to 100 K, and relaxed it. r²SCAN at 500 eV (PAW, Γ point, dipole correction) then relaxed it for up to 12 steps, towards 0.12 eV/Å. Atoms tagged 0 stayed where the potentials put them, and those tagged 2 moved as one body. The undoped stacks' and crystalline oxides' values were calculated beforehand in the DFT code, with the same PAW files. A threshold shift is the vacuum step of a blank, which is the same stack with a layer of HfO₂, less this stack's.", "check_against_measurements": "This method missed its check: for six elements, differences between mean shifts were 0.32 V off, where 0.25 was allowed and predicting no change gives 0.44. That supports a large change's direction, and not its size. The other quantities are unchecked. No measured shift was compared for Li. Measured with Ti alone, in other stacks: about +0.25 V for 1 nm of its oxide (Maeng et al., Applied Physics Letters 96, 082905, 2010).", "limits": "There is no silicon channel, gate metal or fixed charge, and the layer was put at the interface by hand. The potentials have no explicit long-range electrostatics. PET-MAD's energies favour large dipoles more than r²SCAN's do, so it probably exaggerates differences between layers. The slab's free faces can set its gap. The melt's height is fixed by an assumed volume for each oxide, which the added thickness mostly repeats.", "note": "This is one small glass. Its step scatters from glass to glass by 0.6 to 1.2 V, depending on the layer, so only the mean of many is a prediction. A state's shares are as the DFT code divides it among the atoms, and another division would give other shares.", "zero_of_the_shifts": "The blank only adds HfO₂ to HfO₂, which should shift nothing, yet its vacuum step lies 0.26 ± 0.05 V from that of the stack with no layer, for an unknown cause. So the zero of these shifts is unsure by about that much, and those from the blank were mostly more negative than the measured ones.", "threshold_shift_of_all_cells_V": {"mean": -0.652, "standard_error": 0.075, "cells": 128, "mean_from_the_stack_with_no_layer": -0.387}, "r2SCAN": {"vacuum_step_hafnia_less_silica_eV": -2.174, "slab_gap_eV": 2.633, "highest_filled_state_shares": {"O": 0.93, "Si": 0.06, "Hf": 0.0, "Li": 0.02, "Ti": 0.0}, "lowest_empty_state_shares": {"O": 0.21, "Si": 0.0, "Hf": 0.05, "Li": 0.0, "Ti": 0.74}, "threshold_shift_V": 1.426, "largest_force_left_eV_per_angstrom": 0.114, "dopants": {"Li": {"effective_coordination_number": 2.42, "oxygen_bond_angstrom": 1.92, "share_of_its_oxygens_on_Si": 0.75, "share_of_its_oxygens_on_Hf": 0.25}, "Ti": {"effective_coordination_number": 4.32, "oxygen_bond_angstrom": 1.872, "share_of_its_oxygens_on_Si": 0.33, "share_of_its_oxygens_on_Hf": 0.67}}, "Si_O_Si_bridges": 43, "oxygens_on_one_Si": 10, "O_O_bonds": 0}, "structure_from_the_learned_potentials": {"cell_angstrom": [10.5, 10.5, 28.0], "elements": "O Si Si O Si Si O O O O O O O O Si Si O Si O O Si O Si O O O O O O O O O Si Si Si Si O Si O O O O O O O O O Si Si Si O O Si O Si Si Si O O Si O Si O O O O O O O O Si O O O O Hf O Hf Hf O O Hf O O Hf O O O O O O O O O Hf O O O O Hf Hf O Hf Hf Hf O O Hf O Hf O O Hf Hf Hf O Hf O Hf Hf O Hf O O O O O O O O O O O O Hf O O Hf O O Hf Hf O O O O Li Ti O Ti O O Ti Li O O Li O O Ti O Li", "tags": "001111010100100111101010100001111000001110011111100001000101111000001001212112212111211222221112121212211222212222211212111111122121111222211212111111111111111111", "positions_angstrom": [[3.792, 8.636, 7.574], [7.759, 6.128, 5.84], [9.932, 0.873, 9.281], [7.661, 8.76, 10.843], [0.51, 8.434, 8.941], [2.538, 6.38, 10.437], [2.529, 9.743, 5.644], [3.805, 5.489, 9.722], [0.84, 8.974, 7.448], [9.771, 7.334, 8.945], [9.82, 1.981, 7.976], [0.315, 0.647, 5.956], [1.633, 5.193, 11.013], [5.934, 2.507, 5.55], [5.158, 8.145, 8.315], [7.585, 10.287, 10.609], [8.266, 3.285, 11.597], [3.113, 1.469, 8.94], [8.213, 0.631, 11.884], [5.305, 6.587, 7.932], [2.869, 0.072, 11.795], [7.894, 6.068, 7.452], [6.478, 6.177, 12.571], [7.062, 10.428, 5.504], [6.504, 3.094, 9.617], [6.581, 5.103, 5.392], [7.075, 1.338, 7.702], [5.059, 8.904, 5.267], [7.426, 7.683, 5.431], [4.972, 8.382, 9.867], [4.197, 9.664, 12.067], [6.178, 0.538, 10.18], [7.463, 4.115, 10.473], [0.003, 4.905, 5.979], [1.467, 10.311, 6.729], [2.9, 5.617, 5.774], [6.392, 8.9, 7.572], [5.436, 4.038, 5.858], [5.303, 5.601, 13.535], [5.839, 7.666, 12.317], [8.472, 0.283, 9.337], [0.161, 3.307, 5.826], [8.515, 2.015, 5.653], [6.549, 5.237, 11.21], [0.496, 6.903, 15.6], [10.223, 1.859, 10.581], [2.682, 2.935, 9.358], [9.142, 1.941, 11.871], [6.097, 1.607, 8.961], [7.073, 1.446, 6.084], [10.377, 5.223, 7.578], [4.625, 1.343, 8.282], [3.629, 8.592, 5.938], [8.644, 4.882, 9.604], [6.535, 8.962, 5.933], [9.963, 1.967, 6.356], [4.356, 5.309, 8.197], [2.786, 1.31, 12.87], [9.2, 5.596, 5.258], [1.264, 8.891, 13.526], [2.96, 0.524, 10.264], [4.653, 8.262, 11.433], [0.27, 9.951, 9.569], [1.372, 5.433, 5.306], [4.016, 4.548, 5.186], [2.956, 5.472, 7.399], [5.168, 4.098, 7.473], [2.117, 0.875, 7.803], [1.758, 7.565, 9.605], [3.246, 7.139, 5.366], [9.157, 5.873, 8.431], [2.469, 5.188, 14.154], [4.316, 7.405, 22.814], [3.407, 1.355, 15.785], [0.819, 10.219, 22.769], [6.064, 0.015, 18.649], [4.4, 9.074, 19.168], [0.818, 3.599, 21.279], [4.319, 8.851, 21.292], [8.326, 7.356, 15.526], [6.07, 5.014, 20.797], [2.605, 4.862, 18.738], [4.139, 6.85, 15.765], [1.574, 9.619, 12.088], [4.318, 3.598, 21.281], [1.33, 6.06, 17.783], [0.938, 0.948, 18.476], [6.07, 10.264, 20.807], [0.818, 4.965, 22.754], [7.816, 10.218, 22.768], [7.82, 4.966, 22.754], [2.568, 5.013, 20.798], [7.862, 4.106, 18.847], [10.343, 8.046, 13.323], [2.476, 10.259, 18.73], [7.816, 2.161, 22.81], [10.038, 4.268, 16.75], [7.816, 7.406, 22.812], [6.446, 6.724, 17.796], [6.067, 6.261, 22.384], [7.878, 8.075, 17.328], [4.316, 2.159, 22.812], [0.818, 8.852, 21.294], [1.271, 4.958, 15.777], [9.57, 2.921, 15.114], [2.569, 2.484, 20.997], [9.568, 7.738, 21.002], [7.818, 8.852, 21.293], [9.567, 10.265, 20.812], [5.908, 5.054, 18.679], [6.067, 7.738, 21.001], [2.567, 10.265, 20.81], [9.567, 6.259, 22.384], [9.566, 1.017, 22.393], [2.568, 6.26, 22.384], [4.1, 1.043, 18.595], [9.722, 4.976, 18.569], [0.818, 2.161, 22.808], [9.531, 0.345, 18.494], [6.067, 1.013, 22.391], [2.58, 8.791, 17.253], [0.644, 7.967, 17.345], [1.175, 2.795, 15.128], [2.811, 3.971, 16.937], [9.604, 9.344, 17.126], [1.202, 10.148, 14.616], [7.715, 1.295, 18.846], [9.567, 2.486, 20.998], [4.322, 10.217, 22.766], [6.06, 9.157, 17.091], [4.319, 4.964, 22.754], [4.122, 6.243, 18.654], [0.868, 8.907, 19.195], [9.192, 1.673, 16.848], [4.506, 7.829, 17.439], [9.569, 5.013, 20.796], [6.066, 2.485, 20.998], [7.817, 3.6, 21.279], [2.568, 7.739, 21.002], [4.295, 3.694, 19.165], [4.278, 2.47, 17.194], [2.568, 1.016, 22.392], [10.157, 4.87, 14.272], [0.818, 7.405, 22.813], [5.833, 3.816, 17.159], [3.433, 7.14, 11.593], [1.007, 3.711, 9.652], [3.704, 6.502, 14.065], [7.672, 3.168, 15.504], [7.446, 2.529, 17.187], [2.52, 7.951, 13.913], [7.772, 9.22, 19.094], [2.086, 1.285, 14.591], [8.756, 8.06, 12.016], [8.028, 6.416, 13.045], [9.824, 2.093, 13.306], [1.07, 4.874, 12.78], [9.387, 6.894, 18.154], [0.827, 3.916, 19.223], [9.443, 6.688, 14.327], [6.051, 1.342, 16.981], [3.264, 3.902, 10.765]]}, "structure_after_r2SCAN": {"cell_angstrom": [10.5, 10.5, 28.0], "elements": "O Si Si O Si Si O O O O O O O O Si Si O Si O O Si O Si O O O O O O O O O Si Si Si Si O Si O O O O O O O O O Si Si Si O O Si O Si Si Si O O Si O Si O O O O O O O O Si O O O O Hf O Hf Hf O O Hf O O Hf O O O O O O O O O Hf O O O O Hf Hf O Hf Hf Hf O O Hf O Hf O O Hf Hf Hf O Hf O Hf Hf O Hf O O O O O O O O O O O O Hf O O Hf O O Hf Hf O O O O Li Ti O Ti O O Ti Li O O Li O O Ti O Li", "tags": "001111010100100111101010100001111000001110011111100001000101111000001001212112212111211222221112121212211222212222211212111111122121111222211212111111111111111111", "positions_angstrom": [[3.792, 8.636, 7.574], [7.759, 6.128, 5.84], [9.926, 0.85, 9.264], [7.649, 8.73, 10.863], [0.519, 8.425, 8.939], [2.536, 6.35, 10.424], [2.529, 9.743, 5.644], [3.803, 5.46, 9.719], [0.84, 8.974, 7.448], [9.776, 7.327, 8.954], [9.82, 1.981, 7.976], [0.315, 0.647, 5.956], [1.628, 5.158, 10.988], [5.934, 2.507, 5.55], [5.158, 8.145, 8.315], [7.577, 10.251, 10.592], [8.292, 3.283, 11.601], [3.118, 1.429, 8.95], [8.188, 0.626, 11.853], [5.305, 6.587, 7.932], [2.881, -0.033, 11.761], [7.894, 6.068, 7.452], [6.497, 6.099, 12.553], [7.062, 10.428, 5.504], [6.526, 3.057, 9.622], [6.581, 5.103, 5.392], [7.075, 1.338, 7.702], [5.059, 8.904, 5.267], [7.426, 7.683, 5.431], [4.987, 8.347, 9.876], [4.221, 9.596, 12.08], [6.173, 0.497, 10.155], [7.48, 4.088, 10.459], [0.003, 4.905, 5.979], [1.467, 10.311, 6.729], [2.9, 5.617, 5.774], [6.392, 8.9, 7.572], [5.436, 4.038, 5.858], [5.346, 5.495, 13.528], [5.841, 7.585, 12.339], [8.475, 0.233, 9.318], [0.161, 3.307, 5.826], [8.515, 2.015, 5.653], [6.542, 5.201, 11.176], [0.543, 6.711, 15.57], [10.211, 1.837, 10.56], [2.676, 2.879, 9.408], [9.138, 1.915, 11.841], [6.098, 1.587, 8.956], [7.073, 1.446, 6.084], [10.377, 5.223, 7.578], [4.625, 1.343, 8.282], [3.629, 8.592, 5.938], [8.652, 4.867, 9.596], [6.535, 8.962, 5.933], [9.963, 1.967, 6.356], [4.356, 5.309, 8.197], [2.768, 1.204, 12.831], [9.2, 5.596, 5.258], [1.303, 8.758, 13.494], [2.982, 0.429, 10.237], [4.674, 8.194, 11.437], [0.283, 9.942, 9.573], [1.372, 5.433, 5.306], [4.016, 4.548, 5.186], [2.956, 5.472, 7.399], [5.168, 4.098, 7.473], [2.117, 0.875, 7.803], [1.764, 7.545, 9.601], [3.246, 7.139, 5.366], [9.157, 5.873, 8.431], [2.485, 5.045, 14.081], [4.374, 7.17, 22.782], [3.477, 1.177, 15.708], [0.876, 9.985, 22.737], [6.109, -0.221, 18.612], [4.454, 8.838, 19.142], [0.876, 3.365, 21.247], [4.376, 8.616, 21.26], [8.368, 7.129, 15.509], [6.128, 4.78, 20.766], [2.662, 4.632, 18.696], [4.1, 6.599, 15.772], [1.611, 9.478, 12.054], [4.375, 3.364, 21.249], [1.382, 5.842, 17.76], [0.984, 0.706, 18.449], [6.128, 10.03, 20.776], [0.875, 4.73, 22.722], [7.873, 9.984, 22.737], [7.878, 4.731, 22.722], [2.626, 4.779, 20.766], [7.926, 3.877, 18.81], [10.39, 7.907, 13.3], [2.524, 10.02, 18.701], [7.873, 1.926, 22.778], [10.102, 4.088, 16.71], [7.873, 7.171, 22.781], [6.497, 6.49, 17.773], [6.125, 6.026, 22.352], [7.925, 7.838, 17.302], [4.374, 1.924, 22.78], [0.876, 8.618, 21.262], [1.352, 4.773, 15.734], [9.615, 2.755, 15.097], [2.626, 2.25, 20.965], [9.626, 7.504, 20.971], [7.876, 8.618, 21.261], [9.624, 10.03, 20.781], [5.964, 4.815, 18.641], [6.125, 7.503, 20.969], [2.625, 10.031, 20.778], [9.625, 6.025, 22.352], [9.624, 0.783, 22.361], [2.625, 6.026, 22.352], [4.137, 0.801, 18.532], [9.788, 4.753, 18.535], [0.876, 1.927, 22.777], [9.58, 0.103, 18.47], [6.125, 0.779, 22.359], [2.631, 8.564, 17.235], [0.693, 7.739, 17.312], [1.22, 2.644, 15.112], [2.869, 3.76, 16.898], [9.65, 9.116, 17.098], [1.22, 10.013, 14.58], [7.762, 1.055, 18.824], [9.624, 2.251, 20.967], [4.38, 9.982, 22.734], [6.108, 8.922, 17.062], [4.376, 4.73, 22.723], [4.182, 6.004, 18.626], [0.917, 8.671, 19.172], [9.253, 1.472, 16.836], [4.556, 7.59, 17.416], [9.626, 4.779, 20.765], [6.124, 2.251, 20.966], [7.874, 3.366, 21.248], [2.626, 7.505, 20.97], [4.346, 3.451, 19.131], [4.333, 2.245, 17.145], [2.625, 0.781, 22.36], [10.186, 4.709, 14.238], [0.876, 7.171, 22.781], [5.88, 3.593, 17.121], [3.445, 7.08, 11.589], [1.011, 3.68, 9.634], [3.72, 6.364, 14.031], [7.712, 2.945, 15.486], [7.504, 2.294, 17.162], [2.556, 7.828, 13.92], [7.827, 8.986, 19.07], [2.12, 1.138, 14.551], [8.772, 7.982, 11.998], [8.057, 6.319, 13.006], [9.856, 2.008, 13.266], [1.071, 4.738, 12.726], [9.437, 6.67, 18.134], [0.885, 3.689, 19.194], [9.496, 6.52, 14.287], [6.105, 1.111, 16.959], [3.282, 3.89, 10.751]]}, "run_times": ["melt and quench of 2 cells with the learned potential PET-MAD, 64 runs (162 atoms): 2,114 to 5,623 s each on 4 vCPUs (AMD EPYC, Intel Xeon).", "r²SCAN relaxation, 128 runs (162 atoms): 72 to 1,006 s each on 16 vCPUs (AMD EPYC, Intel Xeon).", "HSE06 single point, 4 runs (162 atoms): 407 to 1,090 s each on 16 vCPUs (AMD EPYC, Intel Xeon)."]}